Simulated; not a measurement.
{"formula": "Sr4Se3S", "space_group": "R-3m", "property": "relaxed structure and formation energy", "method": {"name": "r²SCAN+rVV10", "program": "dft", "known_error": "On compounds with a large volume per atom in our tests, it missed measured formation enthalpies by 0.06 eV per atom and volumes by 1.7% on average. Its competing phases and elements may have used any of our builds. Put on one zero, their energies agreed within 0.13 meV per atom in nine of ten, but about one magnetic run in fifty ended in another state."}, "notes": ["A learned potential took the relaxation's first steps, and DFT finished it. No distortion of lower symmetry was looked for, except any that an order of spins or orbitals brings, so the crystal may be unstable against one.", "The hull is built from a list of measured and predicted phases of these elements, in the same method. Most of those were relaxed by a learned potential and then loosely by DFT, which in a few left the potential's cell as it was.", "A label such as Sr1 counts that element's sites, in the structure's order.", "The formation energy is relative to fcc Sr (ferromagnetic in r²SCAN+rVV10, unlike the real metal; the moments lower that metal by about 8 meV per Sr atom), trigonal Se and orthorhombic S₈.", "Our list of phases has no other structure of this formula, so none was compared.", "The relaxed crystal is itself among the listed phases, one from the Materials Project.", "The gap in r²SCAN+rVV10 is typically 20 to 30% too narrow, by our tests."], "values": {"formation_energy_eV_per_atom": -2.409, "energy_above_hull_meV_per_atom": 4, "cohesive_energy_eV_per_atom": 4.78, "band_gap_eV": 2.6, "gap_is_direct": false, "least_direct_gap_eV": 3.15, "density_g_per_cm3": 4.35, "volume_Å3_per_atom": 29.57, "magnetic_order": "none", "dimensions_of_bonding": 3, "is_polar": false, "nearest_neighbours_Å": {"Sr–S": 3.04, "Sr–Se": 3.11}, "neighbours": {"Sr1": "3 S at 3.04 Å and 3 Se at 3.11 Å [SrS₃Se₃ octahedron]", "Sr2": "6 Se at 3.11 Å [SrSe₆ octahedron]", "Se1": "6 Sr at 3.11 Å", "Se2": "6 Sr at 3.11 Å", "S": "6 Sr at 3.04 Å"}, "lowest_mixture_of_other_formulas": [{"formula": "SrSe", "space_group": "Fm-3m", "share_of_atoms": 0.75, "formation_energy_eV_per_atom": -2.388, "structure_is_from": "the Materials Project"}, {"formula": "SrS", "space_group": "Fm-3m", "share_of_atoms": 0.25, "formation_energy_eV_per_atom": -2.489, "structure_is_from": "the Materials Project"}], "energy_above_that_mixture_meV_per_atom": 4}, "structure": {"cell": {"a": 4.373, "c": 42.869}, "sites": [["Sr", "6c", 0, 0, 0.127], ["Sr", "6c", 0, 0, 0.3757], ["Se", "3a", 0, 0, 0], ["Se", "6c", 0, 0, 0.2486], ["S", "3b", 0, 0, 0.5]], "relaxed_in": "r²SCAN+rVV10", "before_relaxation": {"source": "a calculated one from the Materials Project", "space_group": "R-3m", "cell": {"a": 4.398, "c": 43.115}, "sites": [["Sr", "6c", 0, 0, 0.1271], ["Sr", "6c", 0, 0, 0.3757], ["Se", "3a", 0, 0, 0], ["Se", "6c", 0, 0, 0.2486], ["S", "3b", 0, 0, 0.5]]}}, "notes_on_the_results": {"notes": ["Through its 3 Se and 3 S, Sr1 shares edges with 12 Sr, and corners with 6 Sr (Sr–S/Se–Sr 180°). Through its 6 Se, Sr2 shares edges with 12 Sr, and corners with 6 Sr (Sr–Se–Sr 180°).", "No moments survive from a start with parallel spins.", "The band gap is indirect, from Γ to the zone-boundary point k = (0, 0.5, 1). The least direct gap lies at the zone-boundary point k = (0, 0.5, 1). Here k is in the reciprocal axes of the conventional cell."]}, "run_times": {"relaxation_and_ground_state": ["The learned potential PET-MAD, first guess at the structure, which DFT may not use (8 atoms): 9 s on 4 vCPUs (AMD EPYC).", "r²SCAN+rVV10 single point, 2 runs (8 atoms): 9 s (49 k-points, spin-polarised) and 10 s (196 k-points) on 4 vCPUs (AMD EPYC).", "r²SCAN+rVV10 relaxation (8 atoms, 49 k-points, 5 steps): 12 s on 4 vCPUs (AMD EPYC).", "r²SCAN+rVV10 single point with band energies, 2 runs (8 atoms, 49 k-points): 8 s (bands at 9 k-points) and 12 s (bands at 41 k-points) on 4 vCPUs (AMD EPYC).", "Together these used 4.0 vCPU-minutes."]}}